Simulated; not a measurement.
{"series": "Knocking Br, kicked with any ligands of its own, off bare Al(110), along the normal, after a modification (added Br)", "what_changes": "the coverage, and with it the site", "about": "These values are gathered from the members' own records, and the series may have further members that aren't given here. A pair of members is compared in the methods that have both. The methods disagree on it if two put it in opposite orders, each by more than any stated margin, and it's otherwise too close to tell if one is within that margin. Signs are counted likewise. A percentage is null where the mean size is within the margin. Agreement between methods doesn't show that they're right.", "quantities": [{"quantity": "the least kick that takes it off, in eV", "methods_and_checks": ["Molecular dynamics in r²SCAN in VASP, on few k-points, with each threshold found to within 3%. Where surfaces are compared, each has one site, chosen for its few bonds to the host, and beside a foreign atom if any is. It needn't be the easiest site. A group's atoms all get the same velocity, and the threshold for a recoil of just one of them could be quite different. A sample was searched again in other functionals. Three thresholds in r²SCAN were checked against electron-beam damage. A threshold's largest part is the energy to free an atom, which was checked by 24 elements' cohesive energies, without zero-point or spin–orbit terms. In r²SCAN those are a mean of 0.36 eV (6%) off, and the differences between elements 0.51 eV (25%), of which 94% have the right sign. The three thresholds meet the marks that were set beforehand, but those differences miss theirs, of 20%, so a comparison between elemental solids is rough."], "members": [{"member": "1 in the cell, or 1.1 per nm²: Br from atom 64, with 1 bond to Al", "note": "BrAl leaves.", "r²SCAN": 3.24}, {"member": "2 in the cell, or 2.2 per nm²: Br from atom 64, with 1 bond to Al", "note": "BrAl leaves.", "r²SCAN": 3.3}, {"member": "4 in the cell, or 4.4 per nm²: Br from atom 65, with 1 bond to Al", "note": "BrAl leaves.", "r²SCAN": 3.77}, {"member": "6 in the cell, or 6.7 per nm²: Br from atom 68, with 1 bond to Al", "note": "BrAl leaves.", "r²SCAN": 4.25}, {"member": "8 in the cell, or 8.9 per nm²: Br from atom 67, with 1 bond to Al", "note": "Br₃Al leaves. Its own record lists doubts."}, {"member": "12 in the cell, or 13.3 per nm²: Br from atom 64, with 1 bond to Al", "note": "A kick of 4.735 eV lifted a chain or cluster that spans the cell. Every cell is kicked alike, so a lone recoil wouldn't do that, and this cell is too small to give its threshold."}, {"member": "16 in the cell, or 17.8 per nm²: Br from atom 78, with 1 bond to Al", "note": "A kick of 4.486 eV lifted a chain or cluster that spans the cell. Every cell is kicked alike, so a lone recoil wouldn't do that, and this cell is too small to give its threshold."}]}, {"quantity": "the frozen removal energy, in eV", "methods_and_checks": ["In VASP, on few k-points. The energy to take the kicked atoms far away with every atom frozen, theirs and the slab's, as single points on the r²SCAN structure. The slab and the free atoms are each neutral, and each the lowest that a few starting spins led to. The other methods start from r²SCAN's electronic states, and only rVV10 has long-range dispersion. Nothing relaxes, so it's more than a desorption energy. It can't be measured."], "members": [{"member": "1 in the cell, or 1.1 per nm²: Br from atom 64, with 1 bond to Al", "r²SCAN": 3.37, "r²SCAN+rVV10": 3.47, "PBEsol": 3.45, "RPBE": 3.0}, {"member": "2 in the cell, or 2.2 per nm²: Br from atom 64, with 1 bond to Al", "r²SCAN": 3.33, "r²SCAN+rVV10": 3.44, "PBEsol": 3.41, "RPBE": 2.95}, {"member": "4 in the cell, or 4.4 per nm²: Br from atom 65, with 1 bond to Al", "r²SCAN": 3.29, "r²SCAN+rVV10": 3.42, "PBEsol": 3.37, "RPBE": 2.88}, {"member": "6 in the cell, or 6.7 per nm²: Br from atom 68, with 1 bond to Al", "r²SCAN": 3.22, "r²SCAN+rVV10": 3.38, "PBEsol": 3.3, "RPBE": 2.75}, {"member": "8 in the cell, or 8.9 per nm²: Br from atom 67, with 1 bond to Al", "note": "Its own record lists doubts.", "r²SCAN": 4.35, "r²SCAN+rVV10": 4.46, "PBEsol": 4.41, "RPBE": 3.91}, {"member": "12 in the cell, or 13.3 per nm²: Br from atom 64, with 1 bond to Al", "r²SCAN": 4.26, "r²SCAN+rVV10": 4.42, "PBEsol": 4.34, "RPBE": 3.8}, {"member": "16 in the cell, or 17.8 per nm²: Br from atom 78, with 1 bond to Al", "r²SCAN": 3.88, "r²SCAN+rVV10": 4.04, "PBEsol": 3.97, "RPBE": 3.28}], "agreement": {"margin": 0.1, "all methods": {"on_each_member's_sign": {"agree": 7, "disagree": 0}, "on_each_pair's_order": {"agree": 14, "disagree": 0, "too_close_to_tell": 7}}, "r²SCAN+rVV10 against r²SCAN": {"on_each_member's_sign": {"agree": 7, "disagree": 0}, "on_each_pair's_order": {"agree": 14, "disagree": 0, "too_close_to_tell": 7}, "mean_difference": 0.133, "mean_absolute_difference_as_percent_of_the_mean_size": 3.6, "mean_absolute_difference_in_changes_between_members_as_percent_of_their_mean_size": 5.6}, "PBEsol against r²SCAN": {"on_each_member's_sign": {"agree": 7, "disagree": 0}, "on_each_pair's_order": {"agree": 16, "disagree": 0, "too_close_to_tell": 5}, "mean_difference": 0.0786, "mean_absolute_difference_as_percent_of_the_mean_size": 2.1, "mean_absolute_difference_in_changes_between_members_as_percent_of_their_mean_size": 1.5}, "RPBE against r²SCAN": {"on_each_member's_sign": {"agree": 7, "disagree": 0}, "on_each_pair's_order": {"agree": 16, "disagree": 0, "too_close_to_tell": 5}, "mean_difference": -0.447, "mean_absolute_difference_as_percent_of_the_mean_size": 12.2, "mean_absolute_difference_in_changes_between_members_as_percent_of_their_mean_size": 15.6}}}]}